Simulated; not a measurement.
{"material": "Al0.67Sc0.33N with La on 8.33% of the cation sites, as a (0001) film at -1% biaxial strain", "series": ["Wurtzites with 4 La on cation sites, in a cell of 48 formula units, as a film at -1% strain: the host changes", "Al0.67Sc0.33N with 4 X on cation sites, in a cell of 48 formula units, as a film at -1% strain: the element X changes", "Al0.67Sc0.33N with 4 La on cation sites, in a cell of 48 formula units, as a film: the strain changes", "Al0.67Sc0.33N with n La on cation sites, in a cell of 48 formula units, as a film at -1% strain: the number n changes"], "method": "Plane-wave PAW DFT in our DFT code, with static nuclei, in a neutral periodic cell of 48 formula units, Al28Sc16La4N48. Structures were searched with the learned potential PET-MAD, which also proposed the steps, and relaxed on r²SCAN+rVV10's forces at the k-point (¼, ¼, ¼). Values in r²SCAN, PBEsol and LDA are each relaxed again in that functional, on its own lattice, and HSE06's are single points on the r²SCAN+rVV10 structures. Energies, gaps and charges are taken on four k-points that include Γ, after a search for lower electronic states, which also tries spin in the main method, and in the others if the gap is narrow. A gap is between the last filled and the first empty level there, a defect's included. The smooth cutoff is centred at 570 eV, or 510 eV in HSE06. The film is a bulk cell with no surfaces, whose plane is held at this strain from the same composition's stress-free wurtzite phase (positive is tensile). Its height is free. The cations are in one fixed quasi-random arrangement. Coordinations are Hoppe's effective ones, with their weighted bond lengths. The layered structure is the wurtzite's own cell, relaxed with each column's mean buckling held at zero, so it needn't be a minimum. Two cells' levels are lined up by the mean electrostatic potential at their N atoms. There is no vibrational, surface or interface energy.", "known_errors": ["The checks against measurements give mean differences, for r²SCAN+rVV10 unless another method is named. Our marks were set beforehand. A value's is in brackets, and changes between compositions or stresses have to be within 50% of their size, with 80% going the right way.", "The lattice constant a, against AlScN and GaScN films: 0.8% off on 13 values (mark 1%); the changes are 31% off; 9 of 9 go the right way. This met our marks.", "The ratio c/a, against AlScN, AlBN, GaScN and ZnMgO films: 0.9% off on 20 values (mark 1.5%); the changes are 33% off; 12 of 12 go the right way. This met our marks.", "The HSE06 gap, against AlScN, AlBN, AlYN and ZnMgO films: 12% off on 13 values (mark 10%); the changes are 39% off; 7 of 8 go the right way. This missed our marks.", "The dopant's share past which rock salt is lower than wurtzite, against where it first appears in films: 33% off on 4 values (mark 25%). This missed our marks. It's 49% against 35 to 40% in AlScN, 37% against 58% in ZnMgO, and 19% against 30% in AlCrN.", "Other dopants weren't checked, nor the effects of vacancies or strain.", "VASP's r²SCAN+rVV10 differs by 1% on 7 energies (of 339 meV per formula unit on average).", "In undoped crystals, on 33 energies (of 350 meV per formula unit on average), the differences from the RPA are 3% for r²SCAN+rVV10, 5% for r²SCAN, 9% for PBEsol, 6% for LDA and 4% for HSE06.", "A doped cell's stress-free phases are searched twice, the second time harder. So a lower form may remain.", "Another quasi-random arrangement of the dopants changed 36 energies between phases by 5% on average, and 27 meV per formula unit at most."], "energy_over_the_wurtzite_phase_meV_per_formula_unit": {"layered hexagonal (held flat)": {"r²SCAN+rVV10": 367.6, "r²SCAN": 373.8, "PBEsol": 317.8, "LDA": 317.9, "HSE06": 366.6, "methods_agree_on_the_sign": "yes"}}, "lowest_of_these": {"r²SCAN+rVV10": "wurtzite", "r²SCAN": "wurtzite", "PBEsol": "wurtzite", "LDA": "wurtzite", "HSE06": "wurtzite"}, "changes": {"from": "Al0.67Sc0.33N with La on 8.33% of the cation sites, as a (0001) film at 0% biaxial strain", "the layered hexagonal (held flat) phase's energy over the wurtzite phase's, in meV per formula unit": {"r²SCAN+rVV10": 61.5, "r²SCAN": 62.7, "PBEsol": 55.6, "LDA": 53.0, "HSE06": 64.2, "methods_agree_on_the_sign": "yes"}, "the wurtzite phase's gap, in eV": {"r²SCAN+rVV10": 0.03, "r²SCAN": 0.03, "PBEsol": 0.03, "LDA": 0.04, "HSE06": 0.03, "methods_agree_on_the_sign": "too close to tell"}, "the wurtzite phase's last filled and first empty levels, in eV": {"HSE06": [-0.02, 0.02]}}, "phases": {"wurtzite": {"search": "PET-MAD relaxed 17 starts, of which 17 kept this phase, and r²SCAN+rVV10 refined 1.", "r²SCAN+rVV10": {"a_A": 3.296, "c_A": 5.155, "c_over_a": 1.564, "mean_u": 0.3914, "least_and_most_buckling_of_a_column_A": [0.23, 0.72], "volume_per_cation_site_A3": 24.25, "by_element": {"Al": {"coordination": 4.0, "bond_A": 1.911, "bader_charge_e": 2.49}, "Sc": {"coordination": 4.0, "bond_A": 2.087, "bader_charge_e": 1.87}, "La": {"coordination": 4.0, "bond_A": 2.33, "bader_charge_e": 1.79}, "N": {"coordination": 3.6, "bond_A": 1.963, "bader_charge_e": -2.22}}, "mean_stress_in_the_plane_GPa": -2.7}, "r²SCAN": {"a_A": 3.3, "c_A": 5.17}, "PBEsol": {"a_A": 3.3, "c_A": 5.136}, "LDA": {"a_A": 3.275, "c_A": 5.085}, "gap_eV": {"r²SCAN+rVV10": 3.01, "r²SCAN": 3.03, "PBEsol": 2.56, "LDA": 2.59, "HSE06": 3.84}}, "layered hexagonal (held flat)": {"r²SCAN+rVV10": {"a_A": 3.296, "c_A": 4.726, "c_over_a": 1.434, "mean_u": 0.5, "least_and_most_buckling_of_a_column_A": [0.0, 0.0], "volume_per_cation_site_A3": 22.23, "by_element": {"Al": {"coordination": 3.4, "bond_A": 1.85, "bader_charge_e": 2.5}, "Sc": {"coordination": 4.0, "bond_A": 2.046, "bader_charge_e": 1.85}, "La": {"coordination": 4.3, "bond_A": 2.29, "bader_charge_e": 1.73}, "N": {"coordination": 3.3, "bond_A": 1.91, "bader_charge_e": -2.22}}, "mean_stress_in_the_plane_GPa": -25.4}, "r²SCAN": {"a_A": 3.3, "c_A": 4.785}, "PBEsol": {"a_A": 3.3, "c_A": 4.626}, "LDA": {"a_A": 3.275, "c_A": 4.556}, "gap_eV": {"r²SCAN+rVV10": 1.53, "r²SCAN": 1.6, "PBEsol": 1.07, "LDA": 1.03, "HSE06": 2.17}, "last_filled_and_first_empty_levels'_shifts_from_the_wurtzite_phase_eV": {"HSE06": [0.77, -0.9]}}}, "r²SCAN+rVV10_structure_of_the_wurtzite_phase": {"cell_A": [[9.888, 0.0, 0.0], [0.0, 11.418, 0.0], [0.0, 0.0, 10.31]], "fractional_positions": {"Al": "0.9973 0.0092 0.9985; 0.1609 0.2370 0.0160; 0.9967 0.1528 0.2532; 0.9946 0.9982 0.4976; 0.1561 0.2425 0.4961; 0.9974 0.1448 0.7466; 0.1646 0.9306 0.2497; 0.9981 0.4975 0.5140; 0.9960 0.6724 0.7502; 0.1618 0.9212 0.7503; 0.3376 0.1693 0.2620; 0.5091 0.4075 0.2730; 0.5102 0.2427 0.4995; 0.3324 0.4926 0.0259; 0.4982 0.7649 0.9979; 0.5089 0.9247 0.2545; 0.5091 0.7571 0.5010; 0.4983 0.9151 0.7413; 0.8359 0.2369 0.0113; 0.6653 0.1620 0.2557; 0.6719 0.9965 0.5005; 0.8343 0.2320 0.4993; 0.6709 0.1507 0.7429; 0.8256 0.9289 0.2505; 0.6735 0.5060 0.5030; 0.8337 0.7551 0.5194; 0.6664 0.6859 0.7389; 0.8356 0.9236 0.7442", "Sc": "0.1668 0.4002 0.2419; 0.9980 0.4971 0.0158; 0.1681 0.7582 0.9718; 0.1716 0.7556 0.5226; 0.3227 0.0004 0.0114; 0.4919 0.2510 0.9931; 0.3343 0.9963 0.4750; 0.3322 0.1505 0.7340; 0.4995 0.4164 0.7163; 0.3425 0.6818 0.2270; 0.3340 0.5046 0.4715; 0.3540 0.6688 0.7583; 0.6629 0.0033 0.9908; 0.8307 0.4025 0.2607; 0.8292 0.7690 0.9795; 0.6632 0.6801 0.2625", "La": "0.1826 0.4045 0.7657; 0.0030 0.6927 0.2599; 0.8281 0.3957 0.7482; 0.6445 0.5135 0.0009", "N": "0.9955 0.9974 0.1877; 0.1647 0.2192 0.1987; 0.9963 0.1582 0.4360; 0.1501 0.4066 0.4548; 0.0008 0.9888 0.6825; 0.1493 0.2190 0.6759; 0.9996 0.1697 0.9394; 0.1747 0.4035 0.0077; 0.9960 0.4959 0.2124; 0.1872 0.7867 0.1687; 0.9929 0.6647 0.4864; 0.1460 0.9176 0.4310; 0.0044 0.5166 0.6991; 0.1655 0.7554 0.7295; 0.9931 0.6650 0.9396; 0.1506 0.9368 0.9304; 0.3398 0.0066 0.2255; 0.5029 0.2499 0.2058; 0.3351 0.1815 0.4472; 0.5185 0.4072 0.4597; 0.3299 0.9775 0.6805; 0.5169 0.2334 0.6832; 0.3163 0.1680 0.9397; 0.4566 0.4135 0.9186; 0.3536 0.4911 0.2147; 0.5080 0.7755 0.1788; 0.3465 0.6875 0.4351; 0.5216 0.9124 0.4366; 0.3409 0.5164 0.6653; 0.5114 0.7632 0.6807; 0.3503 0.6535 0.9715; 0.4843 0.9157 0.9266; 0.6635 0.0072 0.1968; 0.8329 0.2246 0.1959; 0.6683 0.1588 0.4406; 0.8336 0.4073 0.4754; 0.6641 0.9918 0.6902; 0.8359 0.2025 0.6770; 0.6754 0.1751 0.9284; 0.8355 0.3969 0.9836; 0.6590 0.4996 0.2311; 0.8118 0.7783 0.1796; 0.6754 0.6726 0.4629; 0.8340 0.9152 0.4423; 0.6582 0.5271 0.6915; 0.8352 0.7610 0.7040; 0.6497 0.7008 0.9201; 0.8437 0.9412 0.9257"}}, "run_times": ["one phase's search with PET-MAD, and its r²SCAN+rVV10 relaxations in our DFT code, 2 runs (96 atoms): 187 to 285 s each on 8 vCPUs (AMD EPYC).", "one phase's r²SCAN+rVV10 relaxations in our DFT code as a clamped film, with starts and steps from PET-MAD (96 atoms): 119 s on 8 vCPUs (AMD EPYC).", "one route's r²SCAN+rVV10 relaxations and elastic bands in our DFT code, with starts and steps from PET-MAD (96 atoms): 1,454 s on 8 vCPUs (Intel Xeon).", "r²SCAN+rVV10 single points in our DFT code, with a search for lower electronic states and Bader charges (96 atoms): 900 s on 8 vCPUs (Intel Xeon).", "the phases, bands and saddle relaxed again in r²SCAN, in our DFT code, with steps from PET-MAD (96 atoms): 871 s on 8 vCPUs (AMD EPYC).", "r²SCAN single points in our DFT code, with a search for lower electronic states (96 atoms): 211 s on 8 vCPUs (Intel Xeon).", "the phases, bands and saddle relaxed again in PBEsol, in our DFT code, with steps from PET-MAD (96 atoms): 740 s on 8 vCPUs (AMD EPYC).", "PBEsol single points in our DFT code, with a search for lower electronic states (96 atoms): 58 s on 8 vCPUs (AMD EPYC).", "the phases, bands and saddle relaxed again in LDA, in our DFT code, with steps from PET-MAD (96 atoms): 1,973 s on 8 vCPUs (Intel Xeon).", "LDA single points in our DFT code, with a search for lower electronic states (96 atoms): 209 s on 8 vCPUs (Intel Xeon).", "HSE06 single points in our DFT code, with a search for lower electronic states (96 atoms): 62 s on one H100."]}